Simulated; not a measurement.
{"material": "amorphous Ge₅Te₈₈Se₇", "nominal_atomic_percent": {"Ge": 5.0, "Se": 7.0, "Te": 88.0}, "how_its_cells_were_made": "A learned potential (a NEP) cooled 6 melts of about 100 atoms (starting temperature 1200 K) at 0.7 K/ps, under 0.3 GPa, and another, PET-MAD, annealed them. VASP, in r²SCAN+rVV10 without spin, then relaxed each glass's atoms and volume at 0 K. The melts were cooled under a load, which was chosen to bring six trial glasses near their measured densities. So fast a quench leaves more disorder than a real glass has, and the composition may really crystallise or unmix.", "cell": "Number 1 of 6. One cell's values scatter about the glass's.", "atoms_in_the_cell": {"Ge": 5, "Se": 7, "Te": 88}, "structure": {"method": "A learned potential's quench, last relaxed in r²SCAN+rVV10 by our DFT code.", "cubic_cell_side_angstrom": 15.27, "positions_angstrom": {"Ge": [[13.11, 1.19, 12.06], [3.67, 11.18, 9.93], [12.76, 10.03, 14.07], [3.02, 7.31, 9.7], [1.24, 2.47, 10.24]], "Se": [[2.26, 7.11, 14.11], [2.67, 14.3, 6.39], [10.52, 10.27, 13.52], [5.26, 12.25, 11.35], [15.26, 0.6, 11.1], [13.37, 10.38, 1.06], [3.3, 9.18, 11.2]], "Te": [[9.88, 7.01, 12.89], [0.77, 0.14, 3.15], [3.02, 8.34, 2.88], [8.3, 4.2, 6.58], [10.09, 6.78, 8.74], [11.7, 14.04, 6.61], [0.92, 4.45, 2.19], [14.19, 11.21, 12.17], [4.01, 5.45, 0.76], [8.36, 1.55, 7.49], [13.13, 10.35, 4.69], [2.46, 3.16, 4.06], [0.75, 14.66, 14.06], [1.37, 8.82, 5.01], [1.24, 8.6, 0.72], [2.53, 11.2, 14.42], [4.2, 2.58, 7.54], [5.82, 8.4, 13.83], [13.07, 13.57, 9.21], [10.22, 0.12, 15.16], [4.7, 11.35, 1.02], [10.91, 3.6, 5.26], [10.43, 13.07, 2.53], [5.87, 4.61, 8.51], [6.3, 8.84, 4.4], [0.51, 8.51, 12.5], [5.88, 5.28, 2.86], [1.14, 13.28, 1.29], [9.02, 10.36, 0.67], [0.56, 7.46, 8.8], [13.83, 0.54, 6.81], [10.16, 3.46, 0.55], [13.4, 0.75, 2.55], [7.33, 1.4, 10.92], [13.69, 4.23, 3.51], [4.19, 14.32, 4.15], [0.35, 13.46, 5.77], [1.55, 12.7, 9.98], [13.43, 7.02, 3.71], [6.9, 2.62, 3.74], [6.05, 4.61, 14.31], [0.64, 3.23, 7.77], [12.77, 9.26, 7.16], [7.67, 7.01, 0.09], [3.35, 13.45, 12.73], [13.28, 12.95, 1.8], [4.3, 2.27, 13.38], [7.91, 0.11, 4.98], [1.05, 6.3, 6.35], [6.43, 7.55, 11.21], [3.99, 5.28, 4.98], [4.04, 10.41, 7.41], [6.63, 11.41, 6.73], [11.31, 0.42, 10.31], [6.78, 14.2, 2.3], [0.96, 4.5, 11.85], [8.67, 7.56, 5.1], [12.8, 3.79, 15.24], [8.05, 10.24, 10.49], [3.44, 11.65, 3.54], [3.53, 5.4, 11.45], [13.59, 4.28, 8.86], [8.51, 9.12, 7.96], [3.58, 1.31, 9.9], [12.76, 3.79, 12.47], [10.35, 10.8, 4.22], [7.32, 11.04, 2.98], [8.17, 5.25, 11.61], [0.4, 11.39, 7.79], [3.63, 1.47, 0.65], [0.91, 1.88, 15.21], [11.46, 7.47, 1.76], [6.56, 0.16, 13.27], [12.81, 14.86, 14.16], [8.91, 13.7, 13.38], [11.91, 7.36, 10.87], [11.73, 6.74, 6.35], [9.65, 5.56, 2.48], [4.9, 7.35, 7.85], [9.7, 2.58, 11.75], [11.88, 11.42, 10.54], [13.46, 7.49, 13.75], [6.9, 1.48, 1.13], [10.81, 0.3, 4.06], [9.05, 12.81, 9.92], [11.7, 2.5, 7.8], [7.16, 11.09, 14.01], [6.97, 13.7, 8.27]]}}, "density": {"method": "The volume that VASP's r²SCAN+rVV10 gave after the learned potential's quench.", "known_error": "It was about 4% under the measured density in 32 chalcogenide glasses and films.", "g_per_cm3": 5.66}, "thermal_conductivity": {"method": "Calculated by the harmonic theory of Allen and Feldman, in r²SCAN+rVV10 without spin, by our plane-wave PAW DFT code. That relaxed the cell's atoms again at its volume, to 0.003 eV/Å, and found its force constants by perturbation theory, at 300 eV and Γ. They were interpolated to 4×4×4 wavevectors, with the long-ranged forces of the Born charges. A mode's diffusivity sums its couplings to the others by the heat flux, and we gave that sum's delta function a Gaussian's standard deviation of 0.26 meV, which is four spacings of the lower half of the modes. The modes have Bose–Einstein statistics, and the structure is frozen at every temperature. Anharmonicity, the long free paths of sound waves, any electrons' heat and a film's interfaces are left out.", "known_error": "It usually reads low, and it failed its check on changes. For about 35 chalcogenide glasses and films at room temperature, it gave a median of about 0.75 of the measured value, and 0.6 to 1.15 for eight in ten. Most bulk selenides read about 0.7, as did Ge₂Sb₂Te₅, the best-measured film, while one laboratory's films and two Te-rich glasses mostly read high. It followed the changes among bulk Ge–Ga–Se glasses, but among like tellurides it did worse than assuming none. Other temperatures are unchecked, and many such glasses soften or crystallise below 600 K.", "at_300_k_w_per_m_k": 0.152, "along_x_y_and_z_at_300_k_w_per_m_k": [0.155, 0.152, 0.149], "by_temperature_w_per_m_k": {"100 K": 0.143, "150 K": 0.149, "200 K": 0.15, "250 K": 0.151, "300 K": 0.152, "400 K": 0.152, "500 K": 0.153, "600 K": 0.153}, "notes_on_the_results": {"cautions": ["It had an imaginary mode of 9.2 cm⁻¹ at Γ, and was pushed along that and relaxed again."]}}, "dielectric_response": {"method": "Perturbation theory in r²SCAN+rVV10 by our DFT code, on one shifted k-point, with the ions' part from the harmonic modes at Γ. One soft mode can dominate that part in a cell.", "known_error": "These weren't checked against measurements, and defect levels in a quenched cell's gap can inflate them. In 99 chalcogenide cells the electronic constant was a median 6% above that of a method in VASP, and the static one 9%. In this cell, the program warned that the k-points may be too few for this response.", "electronic_dielectric_constant": 21.3, "static_dielectric_constant": 49.9, "mean_born_charges_e": {"Ge": 2.48, "Se": -2.31, "Te": 0.04}}, "run_times": ["r²SCAN+rVV10 relaxation, perturbation theory with a field and Allen–Feldman sums in our DFT code (100 atoms): 6,489 s on 16 vCPUs (AMD EPYC)."]}